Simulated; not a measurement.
{"formula": "Ti11CuP8", "space_group": "Pbam", "property": "relaxed structure and formation energy", "method": {"name": "r²SCAN", "program": "dft", "known_error": "On compounds other than oxides and halides in our tests, it missed measured formation enthalpies by 0.06 eV per atom and volumes by 1.6% on average. Its competing phases and elements may have used any of our builds. Put on one zero, their energies agreed within 0.13 meV per atom in nine of ten, but about one magnetic run in fifty ended in another state."}, "notes": ["A learned potential took the relaxation's first steps, and DFT finished it. No distortion of lower symmetry was looked for, except any that an order of spins or orbitals brings, so the crystal may be unstable against one.", "The hull is built from a list of measured and predicted phases of these elements, in the same method. Most of those were relaxed by a learned potential and then loosely by DFT, which in a few left the potential's cell as it was.", "In our tests the cohesive energies of 22 transition metals missed by 0.4 eV per atom on average, and a compound carries its elements' errors in proportion.", "The states at the Fermi level are averaged over about 0.1 eV.", "A label such as Ti1 counts that element's sites, in the structure's order.", "The formation energy is relative to ω-Ti (lower in r²SCAN than its usual form), fcc Cu and black P (measured enthalpies usually start from red P or else from white P, which lies higher).", "Our list of phases has no other structure of this formula, so none was compared.", "The relaxed crystal is itself among the listed phases, one from the Materials Project."], "caution": "Some of these results are doubtful; see the notes after them.", "values": {"formation_energy_eV_per_atom": -1.208, "energy_above_hull_meV_per_atom": 11, "cohesive_energy_eV_per_atom": 5.33, "band_gap_eV": 0.0, "states_at_fermi_level_per_eV_per_atom": 0.62, "unenhanced_sommerfeld_coefficient_mJ_per_K2_per_mol_of_atoms": 1.47, "density_g_per_cm3": 4.68, "volume_Å3_per_atom": 14.88, "magnetic_order": "none", "kind_of_order_is_decided_in_this_method": false, "list_of_orders": [{"order": "spins opposed in none of the Ti1–Ti1 pairs at 3.45 Å, none at 9.40 Å and half at 10.31 Å (0.3 μB on Ti)", "energy_meV_per_magnetic_atom": -0.4}, {"order": "parallel spins (0.3 μB on Ti)", "energy_meV_per_magnetic_atom": 0}, {"order": "spins opposed in none of the Ti1–Ti1 pairs at 3.45 Å, none at 9.40 Å and all at 10.31 Å (0.3 μB on Ti)", "energy_meV_per_magnetic_atom": 1.0}, {"order": "spins opposed in none of the Ti1–Ti1 pairs at 3.45 Å, all at 9.40 Å and half at 10.31 Å (0.3 μB on Ti)", "energy_meV_per_magnetic_atom": 4.0}, {"order": "spins opposed in all of the Ti1–Ti1 pairs at 3.45 Å, all at 9.40 Å and half at 10.31 Å (0.2 μB on Ti)", "energy_meV_per_magnetic_atom": 8.3}], "dimensions_of_bonding": 3, "is_polar": false, "nearest_neighbours_Å": {"Cu–P": 2.41, "Ti–P": 2.43}, "neighbours": {"Ti1": "6 P (2 at 2.56 and 4 at 2.62 Å) and 8 Ti (2 at 3.15, 4 at 3.33 and 2 at 3.46 Å) [TiP₆ octahedron, angles 83 to 97°]", "Ti2": "5 P at 2.48 to 2.71 Å and 10 Ti at 2.94 to 3.46 Å", "Ti3": "5 P (1 at 2.43, 2 at 2.54 and 2 at 2.56 Å), 2 Cu at 2.72 Å and 7 Ti at 2.87 to 3.46 Å", "Ti4": "5 P (1 at 2.44, 2 at 2.50 and 2 at 2.57 Å), 2 Cu at 2.77 Å and 8 Ti at 2.87 to 3.46 Å", "Ti5 and Ti6": "5 P at 2.45 to 2.51 Å and 10 Ti at 3.01 to 3.46 Å", "Cu": "4 P (2 at 2.41 and 2 at 2.78 Å, the nearest two 180° apart) and 8 Ti (4 at 2.72 and 4 at 2.77 Å)", "P1": "7 Ti at 2.44 to 2.71 Å", "P2": "7 Ti at 2.43 to 2.53 Å", "P3": "1 Cu at 2.41 Å and 7 Ti at 2.48 to 2.56 Å", "P4": "7 Ti at 2.49 to 2.62 Å and 1 Cu at 2.78 Å"}, "shortest_distances_of_other_pairs_Å": {"Cu–Cu": 3.46}, "lowest_mixture_of_other_formulas": [{"formula": "Ti3P2", "space_group": "Pnma", "share_of_atoms": 0.75, "formation_energy_eV_per_atom": -1.274, "structure_is_by_analogy": true}, {"formula": "TiP", "space_group": "P6_3/mmc", "share_of_atoms": 0.2, "formation_energy_eV_per_atom": -1.314, "structure_is_from": "the Materials Project"}, {"formula": "Cu", "share_of_atoms": 0.05}], "energy_above_that_mixture_meV_per_atom": 11}, "structure": {"cell": {"a": 9.368, "b": 18.378, "c": 3.456}, "sites": [["Ti", "2a", 0, 0, 0], ["Ti", "4g", 0.0086, 0.2723, 0], ["Ti", "4g", 0.1428, 0.5878, 0], ["Ti", "4g", 0.1906, 0.4333, 0], ["Ti", "4h", 0.1002, 0.1463, 0.5], ["Ti", "4h", 0.2295, 0.8022, 0.5], ["Cu", "2d", 0, 0.5, 0.5], ["P", "4g", 0.0839, 0.8673, 0], ["P", "4g", 0.2466, 0.2074, 0], ["P", "4h", 0.0416, 0.3703, 0.5], ["P", "4h", 0.2059, 0.0219, 0.5]], "relaxed_in": "r²SCAN", "before_relaxation": {"source": "a calculated one from the Materials Project", "space_group": "Pbam", "cell": {"a": 9.406, "b": 18.36, "c": 3.45}, "sites": [["Ti", "2a", 0, 0, 0], ["Ti", "4g", 0.006, 0.272, 0], ["Ti", "4g", 0.1448, 0.5876, 0], ["Ti", "4g", 0.1881, 0.4326, 0], ["Ti", "4h", 0.0981, 0.1451, 0.5], ["Ti", "4h", 0.2317, 0.8024, 0.5], ["Cu", "2d", 0, 0.5, 0.5], ["P", "4g", 0.086, 0.8677, 0], ["P", "4g", 0.244, 0.2071, 0], ["P", "4h", 0.0391, 0.3701, 0.5], ["P", "4h", 0.2057, 0.0206, 0.5]]}}, "notes_on_the_results": {"notes": ["Through its 5 to 6 P, each Ti shares faces with 0 to 2 Ti, edges with 7 to 10 Ti and 0 to 2 Cu, and corners with 10 to 14 Ti (Ti–P–Ti 87 to 159°) and 0 to 4 Cu. Through its 4 P, Cu shares edges with 8 Ti, and corners with 12 Ti.", "The magnetic order is undecided, since the lowest states are too close to rank with confidence. One of them has a net moment of 0.8 μB per formula unit, and the values are for another.", "This is the lowest state found from 12 collinear starts. The list's distances and energies, per magnetic atom, are from rougher runs with fewer k-points, on the structure relaxed from parallel spins. With the two compared states relaxed and with the full k-points, this state lies 0.5 meV per magnetic atom below parallel spins. The list leaves out further states, from +6.0 up. The atoms that count as magnetic here are 1/11 of the Ti."]}, "run_times": {"relaxation_and_ground_state": ["The learned potential PET-MAD, first guess at the structure, which DFT may not use (40 atoms): 14 s on 4 vCPUs (AMD EPYC).", "r²SCAN single point, 19 runs: from 21 s (40 atoms, 96 k-points, spin-polarised, light settings) to 20 min (160 atoms, 32 k-points, spin-polarised, light settings) on 16 vCPUs, summing to 70 min.", "r²SCAN relaxation, 2 runs (40 atoms, 84 k-points): 1.8 min (5 steps) and 4.6 min (spin-polarised, 6 steps) on 16 vCPUs (Intel Xeon).", "r²SCAN single point with band energies (40 atoms, 96 k-points, bands at 98 k-points): 2.5 min on 16 vCPUs (Intel Xeon).", "Together these used 21 vCPU-hours."]}}